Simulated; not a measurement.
{"formula": "WTeBr9", "space_group": "P2_1/m", "property": "electric field gradients and quadrupole couplings", "method": {"name": "r²SCAN+U+rVV10 (U = 3 eV on W)", "program": "dft", "known_error": "In our tests on 74 crystals, none a known magnet or with a U, 83 quadrupole couplings lay typically 10% from the measured ones, but small ones can be far off, and in four salts with nearly degenerate d orbitals Fe's Mössbauer splittings were mostly 1.6 to 3 times too large."}, "notes": ["The gradients are for atoms at rest. Vzz is the tensor's principal value of largest size. A coupling is the size of eQVzz/h, for the isotope's tabulated quadrupole moment Q (Stone, IAEA, INDC(NDS)-0833, 2021). A site's number counts its element's sites in the structure's order.", "Spin–orbit coupling is left out, which can move the gradients at and beside W and Te. In our tests it moved some heavy elements' by next to nothing, and Bi's in Bi₂Se₃ by over half.", "We haven't compared a gradient at W with measurement, so the known error doesn't cover it.", "The gradients are those of the magnetic state, whose order, uneven filling of the orbitals or slight distortion can give a site a gradient or an asymmetry that the structure's symmetry forbids. Where it makes a site's atoms differ, the largest is given. An NQR line leaves out the hyperfine field of that order, which would split it.", "The remaining notes are on the crystal's structure and ground state.", "The magnetic orders were compared without spin–orbit coupling, which is strong on W, and can change which is lowest.", "r²SCAN+U+rVV10 can choose the wrong magnetic order, or give one to a crystal that really has none."], "caution": "The crystal's structure or ground state is in some doubt; see the notes after the results.", "values": {"sites": {"W": {"Vzz_1e21_V_per_m2": 27.3, "asymmetry": 0.1}, "Te": {"Vzz_1e21_V_per_m2": -11.9, "asymmetry": 0.02}, "Br1": {"Vzz_1e21_V_per_m2": -30.0, "asymmetry": 0.49, "Vzz_axis": "along b", "isotope": "79Br", "quadrupole_coupling_size_MHz": 224, "highest_NQR_line_MHz": 116}, "Br2": {"Vzz_1e21_V_per_m2": 29.4, "asymmetry": 0.7, "Vzz_axis": "towards a neighbouring W", "isotope": "79Br", "quadrupole_coupling_size_MHz": 220, "highest_NQR_line_MHz": 118}, "Br3": {"Vzz_1e21_V_per_m2": 58.2, "asymmetry": 0.0, "Vzz_axis": "towards a neighbouring Te", "isotope": "79Br", "quadrupole_coupling_size_MHz": 434, "highest_NQR_line_MHz": 217}, "Br4": {"Vzz_1e21_V_per_m2": -26.3, "asymmetry": 0.71, "Vzz_axis": "at 89° to its shortest bond (to W)", "isotope": "79Br", "quadrupole_coupling_size_MHz": 197, "highest_NQR_line_MHz": 106}, "Br5": {"Vzz_1e21_V_per_m2": 24.7, "asymmetry": 0.43, "Vzz_axis": "towards a neighbouring W", "isotope": "79Br", "quadrupole_coupling_size_MHz": 184, "highest_NQR_line_MHz": 94.8}, "Br6": {"Vzz_1e21_V_per_m2": 58.7, "asymmetry": 0.02, "Vzz_axis": "towards a neighbouring Te", "isotope": "79Br", "quadrupole_coupling_size_MHz": 438, "highest_NQR_line_MHz": 219}}}, "structure": {"cell": {"a": 6.565, "b": 11.269, "c": 9.857, "beta": 103.03}, "sites": [["W", "2e", 0.1403, 0.25, 0.1404], ["Te", "2e", 0.2621, 0.25, 0.542], ["Br", "2e", 0.502, 0.25, 0.3158], ["Br", "2e", 0.7805, 0.25, 0.0011], ["Br", "2e", 0.9627, 0.25, 0.6641], ["Br", "4f", 0.0326, 0.0956, 0.3055], ["Br", "4f", 0.2566, 0.0918, 0.01], ["Br", "4f", 0.4657, 0.0823, 0.6782]], "relaxed_in": "r²SCAN+U+rVV10 (U = 3 eV on W)", "starting_structure": "a calculated one from the Materials Project"}, "ground_state": {"method": "r²SCAN+U+rVV10", "program": "dft", "energy_above_hull_meV_per_atom": 13, "magnetic_order": "antiferromagnetic"}, "notes_on_the_results": {"notes": ["By Löwdin's projections, Br1's p orbital along the axis of Vzz holds 1.94 electrons, and the two across it 1.69 each on average; Br3's p orbital along the axis of Vzz holds 1.38 electrons, and the two across it 1.93 each on average; Br6's p orbital along the axis of Vzz holds 1.38 electrons, and the two across it 1.92 each on average. These counts move charge from anions to cations, so they compare only between sites with like neighbours, and to about 0.03 electron. In our tests such counts followed large changes of a gradient, but not always those of about 10%.", "The remaining notes are on the crystal's structure and ground state.", "The electrons with a U may settle in several states, and this is the lowest that a search found in this cell.", "The gap in r²SCAN+U+rVV10 may be too narrow, but a U on Mo or W can also open a gap in a crystal that is really a metal."]}, "run_times": {"this_property": ["r²SCAN+U+rVV10 single point with electric field gradients (44 atoms, 30 k-points, spin-polarised): 1.9 min on 16 vCPUs (AMD EPYC).", "r²SCAN+U+rVV10 single point (44 atoms, 30 k-points, spin-polarised): 1.9 min on 16 vCPUs (AMD EPYC).", "Together these used 61 vCPU-minutes."]}}